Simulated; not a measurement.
{"formula": "CuScHfS4", "space_group": "Imma", "property": "point defect", "of": {"defect": "Mg on Sc's site"}, "method": {"name": "HSE06 supercell at one k-point, with the atoms held where r²SCAN left them after a search in PBEsol, and corrected for its size", "program": "VASP 6.6.1, with our DFT code for the band gap and the permittivities, and pydefect 0.10.1 for the correction"}, "notes": ["Charges from +1 to −1 were calculated, in a supercell of 56 atoms whose images lie 10.4 Å apart. There, at one mean-value k-point, away from Γ, VASP relaxed eight defect structures with PBEsol, and then, with r²SCAN, the best at each charge that the defect held. A relaxation stops, often at its first step in the second functional, once it is predicted to gain under 4 meV more in the first or 8 meV in the second, and that gain is counted. One that runs out of steps may have up to 50 meV left. The size correction (after Kumagai and Oba) uses a static permittivity of 18 to 27 by axis, from our DFT code's perturbation theory with r²SCAN. That functional gives this crystal a direct gap of only 0.18 eV, so the permittivity is a rough one, from a coarse k-mesh that avoids the points of high symmetry.", "Only the nearest neighbours are listed, so longer bonds may be left out.", "A shallow level's depth isn't the hybrid's own, since the model takes its mass and permittivity from the study in r²SCAN.", "The remaining notes are on the crystal's structure and ground state.", "r²SCAN puts Cu's and Ag's filled d levels too high, so such a compound's gap is typically 0.6 to 1.1 eV too narrow, and can close."], "caution": "Some of these results are doubtful; see the notes after them.", "structure": {"cell": {"a": 7.343, "b": 7.343, "c": 10.401}, "sites": [["Cu", "4e", 0, 0.25, 0.6202], ["Sc", "4a", 0, 0, 0], ["Hf", "4c", 0.25, 0.25, 0.25], ["S", "8h", 0, 0.0076, 0.2493], ["S", "8i", 0.2442, 0.25, 0.0066]], "relaxed_in": "r²SCAN", "starting_structure": "a calculated one from the Alexandria database"}, "values": {"host_band_gap_eV": 0.9, "stable_charges": [0, -1], "transition_levels": [{"charges": "0/-1", "above_valence_band_eV": 0.01, "below_conduction_band_eV": 0.89, "kind": "shallow acceptor"}]}, "ground_state": {"method": "r²SCAN", "program": "our DFT code", "energy_above_hull_meV_per_atom": 0, "magnetic_order": "none"}, "notes_on_the_results": {"notes": ["VASP then ran HSE06 on two of the defect's structures and on the perfect cell, with the atoms held. Those are the states that were stable in r²SCAN or might become so, and the hybrid hasn't tested any other charge. The valence-band top is the perfect cell's highest level, moved by r²SCAN's step from its k-point to the true top, and the gap of 0.9 eV is HSE06's by our DFT code. These values leave out spin–orbit coupling, which hardly changes the ground state's gap.", "As the Fermi level rises through the gap, the defect's charge goes from 0 to −1. (0/−1) is shallow: no deeper state of its hole was found, and a hydrogen-like model with a calculated band mass of 0.47 free-electron masses binds it by roughly 0.014 eV. No positive state was found to be stable in the gap.", "Counting from the valence-band top, the study from r²SCAN's energies, in the same gap, has (0/−1) shallow, about 0.014 eV from the valence-band top by a hydrogen-like model.", "At a charge of −1, it has 6 S at 2.57 to 2.61 Å, where Sc had 6 S at 2.57 to 2.59 Å.", "In HSE06 some of the charge is in a band at a charge of 0, so that state is left out.", "These further numbers aren't settled. A state at a charge of 0 isn't counted, since some of the charge is in a band. If it is counted, then by HSE06's own states, at 0 and −1, (0/−1) lies 0.01 eV above the valence-band top. The energy of so spread a hole depends on the cell. At its one k-point, the perfect crystal's highest filled level lies 0.20 eV below the valence-band top, and the hole gains up to 0.12 eV by exchange with itself."], "on_the_method": {"known_error": "Only two deep acceptors' levels were checked, which were 0.06 and 0.13 eV deeper than measured."}}, "run_times": {"this_property": ["Our DFT code, r²SCAN single point (14 atoms, 3×3×3 k-mesh): 8 s on 4 vCPUs (Intel Xeon).", "Our DFT code, HSE06 single point, 2 runs (14 atoms, 4×4×4 k-mesh): 56 to 70 s each on 16 vCPUs (Intel Xeon).", "Our DFT code, HSE06 single point with band energies (14 atoms, 4×4×4 k-mesh, bands at 4 k-points): 2.4 min on 16 vCPUs (Intel Xeon).", "Our DFT code, r²SCAN single point with band energies (14 atoms, 4×4×4 k-mesh, bands at 4 k-points): 14 s on 4 vCPUs (Intel Xeon).", "Our DFT code, r²SCAN DFPT permittivity and Born charges with their ground state (14 atoms, 3×3×3 k-mesh): 2.5 min on 16 vCPUs (Intel Xeon).", "Our DFT code, r²SCAN DFPT Γ-point phonons with their ground state (14 atoms, 3×3×3 k-mesh): 11 min on 16 vCPUs (Intel Xeon).", "pydefect, finite-size charge corrections, 8 runs: 1 to 2 s each on 4 vCPUs (AMD EPYC), summing to 10 s.", "Its runs, timed or not, include those on the perfect crystal, and the semilocal search for the defect's structures."]}}